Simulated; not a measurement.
{"formula": "K4ZnAs2", "space_group": "R-3m", "property": "point defect", "of": {"defect": "Ba on K's site", "site": ["K", "6c", 0, 0, 0.2085]}, "method": {"name": "r²SCAN+rVV10 supercell at one k-point, searched from several starting structures in PBEsol, corrected for its size, and set against HSE06's band edges", "program": "VASP 6.6.1, with our DFT code for the band edges and the permittivity, and pydefect 0.10.1 for the correction"}, "notes": ["Charges from +1 to −1 were calculated, in a supercell of 56 atoms whose images lie 11.4 Å apart. There, at one mean-value k-point, away from Γ, VASP relaxed eleven defect structures with PBEsol, and then, with r²SCAN+rVV10, the best at each charge that the defect held. A relaxation stops, often at its first step in the second functional, once it is predicted to gain under 4 meV more in the first or 8 meV in the second, and that gain is counted. One that runs out of steps may have up to 50 meV left. The size correction (after Kumagai and Oba) uses a static permittivity of 6.4 to 10.3 by axis. Of two sites it is on the one that is lowest at a charge of +1, by 0.29 eV in PBEsol. Its other charges were started only there, and on another site its levels may differ.", "Only the nearest neighbours are listed, so longer bonds may be left out.", "The remaining notes are on the crystal's structure and ground state.", "The gap in r²SCAN+rVV10 is typically 20 to 30% too narrow, by our tests."], "caution": "Some of these results are doubtful; see the notes after them.", "structure": {"cell": {"a": 5.69, "c": 26.706}, "sites": [["K", "6c", 0, 0, 0.2085], ["K", "6c", 0, 0, 0.3829], ["Zn", "3a", 0, 0, 0], ["As", "6c", 0, 0, 0.0854]], "relaxed_in": "r²SCAN+rVV10", "starting_structure": "a measured one from the Crystallography Open Database"}, "values": {"host_band_gap_eV": 1.43, "stable_charges": [1, 0], "transition_levels": [{"charges": "+1/0", "above_valence_band_eV": 1.37, "below_conduction_band_eV": 0.06, "kind": "shallow donor"}], "formation_energy_with_fermi_level_at_valence_band_top_eV": {"+1": -0.73, "0": 0.64}, "formation_energy_with_fermi_level_in_mid_gap_eV": -0.01, "growth_for_these_energies": {"favours_the_defect": "most", "chemical_potentials_from_elements_at_0_K_eV": {"Ba": -1.3, "K": -0.18}, "in_equilibrium_with": ["solid BaZn₁₃ from the Materials Project", "solid KBaAs (structure by analogy)", "solid Ba₂ZnAs₂ from the Materials Project"]}}, "ground_state": {"method": "r²SCAN+rVV10", "program": "our DFT code", "energy_above_hull_meV_per_atom": 0, "magnetic_order": "none"}, "notes_on_the_results": {"notes": ["Aligned by the mean electrostatic potential, HSE06's valence-band top lies 0.21 eV below r²SCAN+rVV10's, and its conduction-band bottom 0.13 eV above r²SCAN+rVV10's, whose gap is 1.09 eV with the supercell's settings. Unless it is said below, a deep level stays put while those edges move, so its depth changes by that edge's shift.", "The level (+1/0) is shallow: no deeper state of its electron was found by a search that began in PBEsol, and a hydrogen-like model with a calculated band mass of 0.27 free-electron masses binds it by roughly 0.064 eV.", "At a charge of +1, it has 4 As at 3.16 to 3.33 Å and 6 K at 3.99 to 4.10 Å, where K had 4 As at 3.29 to 3.45 Å and 6 K at 3.85 to 3.97 Å.", "At a charge of −1 the extra electrons spread widely from each of the search's usual starting structures that settled in PBEsol, whose conduction band lies too low. So four distorted starting structures were relaxed again at a k-point where that band lies 0.34 eV higher. None gave a settled structure with those electrons localised in the gap. A DX centre isn't ruled out.", "These further numbers aren't settled. A state at a charge of 0 isn't counted, since some of the charge is in a band. If it is counted, then by r²SCAN+rVV10's own states, at +1, 0 and −1, (+1/0) lies 0.50 eV inside the conduction band. A carrier in a wide orbital is counted from its band edge there, and moves with it from r²SCAN to HSE06. The energy of so spread an electron depends on the cell. At its one k-point, the perfect crystal's lowest empty level lies 0.77 eV above the conduction-band bottom.", "With the Fermi level at the valence-band top, the formation energy is 3.47 eV at a charge of −1. By these runs that charge is never stable, and in a larger cell the defect may not keep it.", "With the Fermi level less than 0.73 eV above the valence-band top its energy is below zero, so it would form until it had pushed the Fermi level back."], "on_the_method": {"known_error": "Twenty donors' levels were 0.15 eV from measured ones on average, but the seven deeper than 0.1 eV were 0.4 off and the worst 1.4; formation energies were 0.5 eV off for Schottky and Frenkel pairs, nearly all in halides, and a like calculation of neutral oxygen vacancies was 0.8 eV off."}}, "run_times": {"this_property": ["Our DFT code, r²SCAN single point, 2 runs (7 atoms): 5 s (32 k-points) and 8 s (196 k-points) on 4 vCPUs (AMD EPYC).", "Our DFT code, r²SCAN single point with band energies, 3 runs (7 atoms, 32 k-points): from 6 s (bands at 12 k-points) to 10 s (bands at 47 k-points) on 4 vCPUs (AMD EPYC), summing to 23 s.", "Our DFT code, HSE06 single point (7 atoms, 64 k-points): 46 s on 16 vCPUs (AMD EPYC).", "Our DFT code, r²SCAN single point with band energies (7 atoms, 108 k-points, bands at 4 k-points): 6 s on 4 vCPUs (AMD EPYC).", "Our DFT code, r²SCAN DFPT Γ-point phonons, permittivity and Born charges with their ground state (7 atoms, 108 k-points, further k-points of its own for the field's response): 30 s on 16 vCPUs (AMD EPYC).", "pydefect, finite-size charge corrections, 11 runs: 2 to 4 s each on 4 vCPUs (Intel Xeon), summing to 26 s.", "Its runs, timed or not, include those on the perfect crystal, and any on an element, but not those behind its hull of competing phases."]}}